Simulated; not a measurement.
{"formula": "Cs2Ce2SnSe6", "space_group": "C2/m", "property": "band gap", "method": {"name": "HSE06, without phonons or spin–orbit coupling, but for the values that name the coupling", "program": "dft", "known_error": "In our three tests on gaps that end in an empty f level, HSE06 without spin–orbit coupling lay 0 to 1.1 eV above the measured optical gap."}, "notes": ["HSE06's band edges were sought on its k-mesh, at points where the ground state's bands lie at or near their edges, and where its own levels pointed to a narrower gap. So a place that symmetry doesn't fix is usually taken from those bands, and is only rough.", "The change that spin–orbit coupling makes to the gap is from HSE06 made self-consistent with it.", "Coordinates of k are in the reciprocal axes of the conventional cell.", "The remaining notes are on the crystal's structure and ground state.", "r²SCAN leaves the 4f electron of trivalent Ce at the Fermi level, which can make an insulator a metal. A partly filled 4f shell has several states in r²SCAN, and a calculation can end in one that is up to 0.1 eV per atom above the lowest."], "caution": "The crystal's structure or ground state is in some doubt; see the notes after the results.", "structure": {"cell": {"a": 7.39, "b": 12.797, "c": 8.677, "beta": 105.56}, "sites": [["Cs", "4g", 0, 0.161, 0], ["Ce", "4h", 0, 0.3337, 0.5], ["Sn", "2c", 0, 0, 0.5], ["Se", "4i", 0.2876, 0, 0.3161], ["Se", "8j", 0.2304, 0.1728, 0.6831]], "relaxed_in": "r²SCAN+rVV10", "starting_structure": "a calculated one from the Alexandria database"}, "values": {"band_gap_eV": 1.13, "gap_type": "indirect, but nearly direct", "valence_top_at": "near k = (0.1, 0.06, 0.11)", "conduction_bottom_at": "zone-boundary point k = (0, 0, 0.5)", "least_direct_gap_eV": 1.15, "least_direct_gap_at": "near k = (0.08, 0, 0.17)", "band_gap_with_spin_orbit_eV": 0.99, "least_direct_gap_with_spin_orbit_eV": 1.0}, "ground_state": {"method": "r²SCAN+rVV10", "program": "dft", "energy_above_hull_meV_per_atom": 75, "band_gap_eV": 0.5, "band_gap_with_spin_orbit_eV": 0.43, "magnetic_order": "none"}, "notes_on_the_results": {"notes": ["At their nearest, the two edges' k-points lie 0.28 Å⁻¹ apart.", "The remaining notes are on the crystal's structure and ground state.", "Its Ce comes out tetravalent, with no moment, which is doubtful in a compound without N, O, F or Cl: in our tests Ce was trivalent in all 30 such compounds that had a gap and a measured structure, though most of their formulas ask for that. So the real crystal, if it exists, may have moments on Ce, and then a narrower gap or none, whatever the method's usual error."]}, "run_times": {"this_property": ["HSE06 single point with band energies, 2 runs (11 atoms): 72 s (12 k-points, bands at 3 k-points) and 5.7 min (45 k-points, bands at 7 k-points) on 16 vCPUs.", "HSE06+SOC single point with band energies (11 atoms, 12 k-points, bands at 3 k-points): 7.0 min on 32 vCPUs (Intel Xeon).", "Together these used 5.6 vCPU-hours."]}}